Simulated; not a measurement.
{"formula": "SmPd2Al3", "space_group": "P6/mmm", "property": "relaxed structure and ground state", "method": {"name": "LAK", "program": "VASP 6.6.1", "in_general": "The crystal is relaxed with density functional theory in VASP, a plane-wave PAW code, using LAK, a meta-GGA functional, with spin. DFT starts from a learned potential's guess (PET-MAD or PET-OMat) where that lies near the starting structure, and from the starting structure too where the guess goes far. A few collinear magnetic orders are tried wherever a moment survives, and the relaxation keeps the starting symmetry unless such an order lowers it. All this is at 0 K, for perfectly ordered crystals, without zero-point energy, spin–orbit coupling, a Hubbard U or long-range dispersion forces. VASP gives the energies, forces and stresses, and our own optimiser moves the atoms and the cell, with the stress corrected for the finite cutoff.", "caveats": ["Holding 4f in the core can leave false steps in formation energy against La and Lu, which keep it in the valence. We haven't measured them in LAK. A frozen 4f shell overstates the lanthanides' contraction. In our r²SCAN tests against measured cells, insulators' volumes were typically 2% too large with Pr or Nd and 1 to 2% too small with Dy to Tm, against 0.5% too large with Y, La or Lu.", "Our PAW files hold the 4f electrons of Sm in the core, as those of a trivalent ion, so its 4f moments and levels are left out unless a method treats that shell by name."]}, "notes": ["Sm is calculated as trivalent, with its 4f electrons held in the core, so their moment and levels are left out.", "Holding 4f in the core can leave false steps in formation energy against La and Lu, which keep it in the valence. We haven't measured them in LAK. A frozen 4f shell overstates the lanthanides' contraction. In our r²SCAN tests against measured cells, insulators' volumes were typically 2% too large with Pr or Nd and 1 to 2% too small with Dy to Tm, against 0.5% too large with Y, La or Lu."], "structure": {"cell": {"a": 5.451, "c": 4.282}, "sites": [["Sm", "1a", 0, 0, 0], ["Pd", "2c", "1/3", "2/3", 0], ["Al", "3g", 0.5, 0, 0.5]], "relaxed_in": "LAK", "starting_structure": "a measured one from the Crystallography Open Database", "before_relaxation": {"space_group": "P6/mmm", "cell": {"a": 5.413, "c": 4.2}, "sites": [["Sm", "1a", 0, 0, 0], ["Pd", "2c", "1/3", "2/3", 0], ["Al", "3g", 0.5, 0, 0.5]]}}, "values": {"volume_Å3_per_atom": 18.36, "density_g_per_cm3": 6.69, "formation_energy_eV_per_atom": -0.813, "band_gap_eV": 0.0, "magnetic_order_without_4f_moments": "none"}, "measured": ["Measured at an unlisted temperature: a = 5.413 Å and c = 4.200 Å (Physik (Berlin) 186, 661, 1993; COD 1522065). The relaxed volume is 3.4% larger."], "notes_on_the_results": {"notes": ["Relaxed SmPd₂Al₃: space group P6/mmm, 6 atoms in the primitive cell, 18.36 Å³ per atom, 6.69 g/cm³", "Neighbours: Sm has 6 Pd at 3.15 Å and 12 Al at 3.47 Å. Pd has 6 Al at 2.66 Å, 3 Sm at 3.15 Å and 3 Pd at 3.15 Å. Al has 4 Pd at 2.66 Å, 4 Al at 2.73 Å and 4 Sm at 3.47 Å [icosahedron].", "Formation energy: −0.813 eV per atom, from rhombohedral Sm (space group R-3m, with weak antiferromagnetic 5d moments in LAK), fcc Pd (space group Fm-3m, ferromagnetic in LAK, unlike the real metal) and fcc Al (space group Fm-3m).", "Magnetism: no moments. No lower state came from starting with parallel spins. Sm's 4f moment is left out, since its 4f electrons are held in the core.", "Band gap (LAK): none, so it is a metal. The density of states at the Fermi level, averaged over about 0.1 eV, is 0.40 per eV per atom."]}, "run_times": {"this_calculation": ["The learned potential PET-OMat, first guess at the structure, which DFT may not use (6 atoms): 8 s on 4 vCPUs (AMD EPYC).", "VASP, LAK single point, 4 runs (6 atoms): from 81 s (288 k-points, light settings) to 2.7 min (576 k-points) on 4 vCPUs (AMD EPYC), summing to 8.4 min.", "The learned potential PET-OMat, finite-difference Hessian to precondition DFT's relaxation, 2 runs (6 atoms): 8 to 10 s each on 4 vCPUs (AMD EPYC).", "VASP, LAK relaxation (6 atoms, 252 k-points, 4 steps): 7.1 min on 4 vCPUs (AMD EPYC).", "VASP, LAK relaxation (6 atoms, 576 k-points, 4 steps): 3.2 min on 16 vCPUs (AMD EPYC).", "VASP, LAK single point with band energies (6 atoms, 441 k-points, bands at 106 k-points): 7.4 min on 4 vCPUs (AMD EPYC).", "Together these used 2.4 vCPU-hours."]}}